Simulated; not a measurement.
{"series": "Co adatoms on monolayer WSe₂, under strain", "what_changes": "the biaxial strain", "about": "These values are gathered from the members' own records, and the series may have further members that aren't given here. A pair of members is compared in the methods that have both. The methods disagree on it if two put it in opposite orders, each by more than any stated margin, and it's otherwise too close to tell if one is within that margin. Signs are counted likewise. A percentage is null where the mean size is within the margin. Agreement between methods doesn't show that they're right.", "quantities": [{"quantity": "barrier for hopping, in the easiest direction, in eV", "methods_and_checks": ["Plane-wave PAW in the DFT code. Sites and paths were searched on a learned potential that was corrected to each member's first method, and were converged in every semilocal one, while any hybrid's values are single points. A barrier for hopping is the highest saddle on the lowest route that was found from the adatom's lowest site to a copy of it, less that site's energy. On flat faces, mostly of metals, r²SCAN+rVV10's barriers have a median error of 26% against 87 measurements, which misses our mark of 20%. Only 9 of them weren't on metals."], "members": [{"member": "no strain", "note": "Its own record lists a doubt.", "r²SCAN+rVV10": 0.594, "rev-vdW-DF2": 1.075, "PBEsol": 1.4}, {"member": "3% of biaxial tension", "note": "Its own record lists a doubt, and the adatom is only metastable on the surface. A rearranged structure has an adsorption energy of -2.37 eV in r²SCAN+rVV10.", "r²SCAN+rVV10": 0.727, "rev-vdW-DF2": 0.869, "PBEsol": 0.946, "HSE06": 0.216}], "agreement": {"margin": 0.02, "all methods": {"on_each_member's_sign": {"agree": 2, "disagree": 0}, "on_each_pair's_order": {"agree": 0, "disagree": 1}}, "rev-vdW-DF2 against r²SCAN+rVV10": {"on_each_member's_sign": {"agree": 2, "disagree": 0}, "on_each_pair's_order": {"agree": 0, "disagree": 1}, "mean_difference": 0.311, "mean_absolute_difference_as_percent_of_the_mean_size": 47.2, "mean_absolute_difference_in_changes_between_members_as_percent_of_their_mean_size": 254.9}, "PBEsol against r²SCAN+rVV10": {"on_each_member's_sign": {"agree": 2, "disagree": 0}, "on_each_pair's_order": {"agree": 0, "disagree": 1}, "mean_difference": 0.512, "mean_absolute_difference_as_percent_of_the_mean_size": 77.6, "mean_absolute_difference_in_changes_between_members_as_percent_of_their_mean_size": 441.4}}}, {"quantity": "adsorption energy, in eV", "methods_and_checks": ["Plane-wave PAW in the DFT code. Sites and paths were searched on a learned potential that was corrected to each member's first method, and were converged in every semilocal one, while any hybrid's values are single points. An adsorption energy is from the clean slab and the free atom, and is negative where the atom binds. Against 26 measured adsorption energies of metal atoms, nearly all on metals, r²SCAN+rVV10's median error is 26% (0.53 eV; always guessing the measured median gives 15%), and it binds too strongly in 21. That misses our mark of 10%."], "members": [{"member": "no strain", "note": "Its own record lists a doubt.", "r²SCAN+rVV10": -1.706, "rev-vdW-DF2": -2.075, "PBEsol": -2.703, "HSE06+D3(BJ)": -0.873}, {"member": "1.5% of biaxial tension", "note": "Its own record lists a doubt, and the adatom is only metastable on the surface. A rearranged structure has an adsorption energy of -1.92 eV in r²SCAN+rVV10.", "r²SCAN+rVV10": -1.792, "rev-vdW-DF2": -2.148, "PBEsol": -2.77, "HSE06+D3(BJ)": -0.952}, {"member": "3% of biaxial tension", "note": "Its own record lists a doubt, and the adatom is only metastable on the surface. A rearranged structure has an adsorption energy of -2.37 eV in r²SCAN+rVV10.", "r²SCAN+rVV10": -1.877, "rev-vdW-DF2": -2.223, "PBEsol": -2.839, "HSE06+D3(BJ)": -1.035}], "agreement": {"margin": 0.02, "all methods": {"on_each_member's_sign": {"agree": 3, "disagree": 0}, "on_each_pair's_order": {"agree": 3, "disagree": 0}}, "rev-vdW-DF2 against r²SCAN+rVV10": {"on_each_member's_sign": {"agree": 3, "disagree": 0}, "on_each_pair's_order": {"agree": 3, "disagree": 0}, "mean_difference": -0.357, "mean_absolute_difference_as_percent_of_the_mean_size": 19.9, "mean_absolute_difference_in_changes_between_members_as_percent_of_their_mean_size": 13.5}, "PBEsol against r²SCAN+rVV10": {"on_each_member's_sign": {"agree": 3, "disagree": 0}, "on_each_pair's_order": {"agree": 3, "disagree": 0}, "mean_difference": -0.979, "mean_absolute_difference_as_percent_of_the_mean_size": 54.6, "mean_absolute_difference_in_changes_between_members_as_percent_of_their_mean_size": 20.5}, "HSE06+D3(BJ) against r²SCAN+rVV10": {"on_each_member's_sign": {"agree": 3, "disagree": 0}, "on_each_pair's_order": {"agree": 3, "disagree": 0}, "mean_difference": 0.838, "mean_absolute_difference_as_percent_of_the_mean_size": 46.8, "mean_absolute_difference_in_changes_between_members_as_percent_of_their_mean_size": 5.3}}}]}